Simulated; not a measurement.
{"formula": "AgCuIn2Te4", "space_group": "I-42m", "property": "refractive index and optical absorption", "method": {"name": "r²SCAN+rVV10 by independent particles, moved to HSE06's gap, without excitons, local fields, phonons or spin–orbit coupling", "program": "dft", "known_error": "In our tests on 54 crystals with direct gaps over 1.2 eV, it missed the refractive index measured below the gap by 3% on average, while Abbe numbers were about a quarter too high, and absorption near the edge was often only half the measured."}, "notes": ["The onsets share the error of HSE06's gap. In our tests on 80 compounds of Cu or Ag, HSE06 missed the measured gap by 0.35 eV on average, and was usually too narrow.", "The remaining notes are on the crystal's structure and ground state.", "The ground state's two gaps alone don't show whether spin–orbit coupling has inverted the bands.", "r²SCAN+rVV10 puts Cu's and Ag's filled d levels too high, so such a compound's gap is typically 0.6 to 1.1 eV too narrow, and can close.", "With spin–orbit coupling a gap in r²SCAN+rVV10 is usually too narrow, unless the bands are inverted, so it needn't be nearer the real one than the gap without."], "caution": "Some of these results are doubtful; see the notes after them.", "values": {"refractive_index_at_long_wavelengths": 3.19, "electronic_permittivity": 10.1, "refractive_index_at_589_nm": 3.53, "refractive_index_at_589_nm_by_polarisation": {"across c": 3.35, "along c": 3.87}, "birefringence_at_long_wavelengths": 0.119, "birefringence_at_589_nm": 0.514, "abbe_number": null, "onset_of_direct_absorption_at_1_per_μm_eV": 0.77, "onset_above_band_gap_eV": 0.04, "onset_of_direct_absorption_at_10_per_μm_eV": 1.82, "direct_absorption_at_589_nm_per_μm": 21, "efficiency_of_an_ideal_solar_cell_0.5_μm_thick_by_direct_absorption_percent": 23.1}, "structure": {"cell": {"a": 6.332, "c": 12.583}, "sites": [["Ag", "2a", 0, 0, 0], ["Cu", "2b", 0, 0, 0.5], ["In", "4d", 0, 0.5, 0.25], ["Te", "8i", 0.2365, 0.2365, 0.3855]], "relaxed_in": "r²SCAN+rVV10", "starting_structure": "a calculated one from the Alexandria database"}, "ground_state": {"method": "r²SCAN+rVV10", "program": "dft", "energy_above_hull_meV_per_atom": 4, "magnetic_order": "none"}, "notes_on_the_results": {"notes": ["Every transition is moved up by 0.49 eV, which makes the least direct gap 0.72 eV, as in HSE06. That is also its band gap.", "The transition across r²SCAN+rVV10's least direct gap, at Γ, is allowed: its Kane energy 2|p|²/m is 4.03 eV, as a mean over polarisations (6.0 across c and 0.00 along c). That is summed over the 2 transitions within about 0.03 eV of the lowest. Another strong transition lies only 0.06 eV higher, and isn't counted.", "The polarisations' onsets lie close together: their spread, from where one reaches 1 per μm to where all do, is 0.06 eV.", "Up to 8 eV, the mean ε₂, smoothed, has peaks of 7.2 at 2.2 eV and 13 at 4.6 eV.", "Light of 589 nm lies above the direct gap, so the index there is the real part of a complex one, which we haven't tested and which can change fast with the wavelength. The mean index doesn't rise from 656 nm to 486, where it is 3.52 and 2.99, so it has no Abbe number.", "Sunlight (AM1.5G) offers 59.3 mA/cm² above the band gap of 0.72 eV, of which a film 500 nm thick on a mirror, with no reflection at its front, absorbs 56.3. With only the radiative loss of a perfect absorber with that gap, a film's efficiency would be 23.1%. That is as uncertain as the absorption near the edge.", "The shift exceeds the gap that it corrects, so the strength of the absorption near the edge is uncertain.", "Spin–orbit coupling, which is left out, narrows the least direct gap by 0.24 eV, and may move the onsets by as much. A solar cell's efficiency could be far from this one."]}, "run_times": {"this_property": ["HSE06 single point with band energies, 2 runs (8 atoms, 75 k-points): 31 s (bands at 1 k-point) and 43 s (bands at 3 k-points) on 16 vCPUs (AMD EPYC).", "HSE06 single point (8 atoms, 75 k-points): 43 s on 16 vCPUs (AMD EPYC).", "r²SCAN+rVV10 single point with independent-particle optics, 2 runs (8 atoms, 147 k-points): 28 s (1 k-point for the optics, 12 empty bands) and 2.6 min (45 empty bands) on 4 vCPUs (AMD EPYC).", "Together these used 44 vCPU-minutes."]}}